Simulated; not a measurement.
{"formula": "YV2Ga4", "space_group": "I4/mmm", "property": "altermagnetism and spin splitting", "method": {"name": "r²SCAN", "program": "dft", "known_error": "Its classing of a given order agreed with a second analysis for all 137 antiferromagnets in our tests, so it is as sure as the calculated order and structure."}, "notes": ["The remaining notes are on the crystal's structure and ground state.", "r²SCAN can give a metal moments that are too large, or that the real one lacks, and can choose the wrong order."], "structure": {"cell": {"a": 6.612, "c": 5.31}, "sites": [["Y", "2a", 0, 0, 0], ["V", "4d", 0, 0.5, 0.25], ["Ga", "8h", 0.3043, 0.3043, 0]], "relaxed_in": "r²SCAN", "starting_structure": "a calculated one, made by putting other elements into a structure from the Materials Project or the Crystallography Open Database and relaxing it with the learned potential PET-OMat"}, "values": {"is_altermagnet": false, "largest_spin_moment_within_a_sphere_μB": 1.75}, "ground_state": {"method": "r²SCAN", "program": "dft", "energy_above_hull_meV_per_atom": 0, "magnetic_order": "antiferromagnetic"}, "notes_on_the_results": {"notes": ["In the calculated order, spins are opposed in all of the V–V pairs at 2.66 Å. The real crystal's pattern can be another.", "It isn't an altermagnet, since a translation takes one spin's atoms to the other's, which makes the two spins' bands the same at every k-point. None of the orders that were searched is one."]}}